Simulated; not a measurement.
{"formula": "InRh5S8", "space_group": "F-43m", "property": "dielectric response", "method": {"name": "PBEsol+U (U = 3.5 eV on Rh) perturbation theory, at 0 K, in its magnetic order and averaged over that order's domains", "program": "dft", "known_error": "In our tests of PBEsol on magnetic insulators, nearly all with a U, the electronic permittivity was typically 17% above the measured one (17 crystals, whose mean errors ran from 5 to 40%), and the static one typically 15% off, mostly too high, and at worst by about 43% (19, many measured at room temperature), but no tested crystal had a moment on a 4d or 5d metal."}, "notes": ["HSE06, or a U, can also open a gap in a crystal that is really a metal, and an insulator's response then doesn't apply to it.", "The indices and the reflectance, at normal incidence, hold well below the gap and above the vibrations, and the polarisability is by Clausius and Mossotti's relation.", "Tensors have x along a and y in the plane of a and b, and a Born tensor is that of the atom at its site's listed position, with a row for each direction of the field. An element's sites are numbered in the structure's order.", "The listed frequencies are harmonic, at Γ and transverse, with each degenerate set given once. Stability away from Γ wasn't calculated.", "The static permittivity is for a cell that keeps its shape, so it leaves out any part from a piezoelectric strain.", "The remaining notes are on the crystal's structure and ground state.", "r²SCAN can give a metal moments that are too large, or that the real one lacks, and can choose the wrong order."], "caution": "Some of these results are doubtful; see the notes after them.", "structure": {"cell": {"a": 10.049}, "sites": [["In", "4a", 0, 0, 0], ["Rh", "4c", 0.25, 0.25, 0.25], ["Rh", "16e", 0.6226, 0.6226, 0.6226], ["S", "16e", 0.3865, 0.3865, 0.3865], ["S", "16e", 0.8586, 0.8586, 0.8586]], "relaxed_in": "r²SCAN", "starting_structure": "a calculated one from the Alexandria database"}, "values": {"static_permittivity": 17.1, "electronic_permittivity": 16.1, "ionic_permittivity": 1.0, "refractive_index": 4.02, "principal_refractive_indices": [4.018, 4.018, 4.018], "birefringence": 0.0, "reflectance_below_the_gap": 0.362, "electronic_polarisability_Å3_per_formula_unit": 49.9, "static_permittivity_tensor": [[17.1, 0, 0], [0, 17.1, 0], [0, 0, 17.1]], "electronic_permittivity_tensor": [[16.1, 0, 0], [0, 16.1, 0], [0, 0, 16.1]], "born_charges_e": [{"site": "In", "mean": 2.92}, {"site": "Rh1", "mean": -0.55}, {"site": "Rh2", "mean": 0.48, "tensor": [[0.48, 0.57, 0.57], [0.57, 0.48, 0.57], [0.57, 0.57, 0.48]]}, {"site": "S1", "mean": 0.02, "tensor": [[0.02, 0.5, 0.5], [0.5, 0.02, 0.5], [0.5, 0.5, 0.02]]}, {"site": "S2", "mean": -1.09}], "infrared_active_frequencies_cm-1": [105, 125, 210, 327, 352, 364, 384], "permittivity_that_each_adds": [0.42, 0.09, 0.01, 0.29, 0.02, 0.11, 0.06], "other_optical_frequencies_cm-1": [133, 209, 271, 283, 295, 306, 332, 346, 400], "highest_polar_longitudinal_frequency_cm-1": 385}, "ground_state": {"method": "r²SCAN", "program": "dft", "energy_above_hull_meV_per_atom": 57, "magnetic_order": "ferromagnetic"}, "notes_on_the_results": {"notes": ["In r²SCAN the gap is under 0.3 eV, so the crystal was relaxed again in PBEsol+U, with a U of 3.5 eV on Rh. These results are for that crystal, and the structure that is given is the one from which it began. The new cell is 1.3% smaller, and its gap on the k-mesh is 0.21 eV.", "The k-mesh may be coarse for the vibrations. It wasn't refined further, since a small error in their forces would change the static permittivity by under 4%.", "The least direct gap is only 0.54 eV in PBEsol+U, whose gaps are usually too narrow, so the electronic permittivity and the figures that grow with it may be too large. In our tests r²SCAN's ε∞ was 7% above measurement in GaAs, but 29% in Cu₂O, whose band edge has d states.", "Of the 1.00 that the ions add to the mean permittivity, 0.42 comes from the vibration at 105 cm⁻¹ (kinetic energy 60% In and 31% Rh), 0.29 from that at 327 cm⁻¹ (92% S) and 0.11 from that at 364 cm⁻¹ (68% S and 32% Rh). The polar vibrations' mean frequency, weighted by what each adds and taken over inverse squares, is 144 cm⁻¹.", "The lowest optical vibration's kinetic energy is 60% In and 31% Rh, and the highest one's 100% S.", "The crystal has no gap in r²SCAN, and a separate run found one of 0.51 eV in HSE06.", "With so narrow a gap the electronic permittivity can be far off.", "The remaining notes are on the crystal's structure and ground state.", "A distortion to a lower symmetry strains the crystal by up to 1.9% and shifts atoms by up to 0.08 Å, which is averaged out in the structure that is given.", "The ground state's bands, in r²SCAN, touch or overlap only slightly, and that functional can close a real gap.", "The ground state leaves out spin–orbit coupling, which is strong on Rh, and can change or remove the moments, and with them the order and any gap."]}, "run_times": {"this_property": ["PBEsol+U single point, 6 runs (14 atoms, spin-polarised): from 11 s (3×3×3 k-mesh, light settings) to 45 s (6×6×6 k-mesh) on 4 vCPUs (Intel Xeon), summing to 2.6 min.", "PBEsol+U search for the lowest filling of the orbitals, 2 runs (14 atoms, 2×2×2 k-mesh, spin-polarised, light settings): 9 to 16 s each on 4 vCPUs (Intel Xeon).", "PBEsol+U relaxation (14 atoms, 4×4×4 k-mesh, spin-polarised, 8 steps): 29 s on 16 vCPUs (Intel Xeon).", "PBEsol+U single point with band energies (14 atoms, 144 k-points, bands at 97 k-points, spin-polarised): 29 s on 16 vCPUs (Intel Xeon).", "PBEsol+U single point with band energies (14 atoms, 144 k-points, bands at 12 k-points, spin-polarised): 53 s on 4 vCPUs (Intel Xeon).", "PBEsol+U DFPT Γ-point phonons, permittivity and Born charges with their ground state (14 atoms, 144 k-points, further k-points of its own for the field's response, spin-polarised): 7.1 min on 16 vCPUs (Intel Xeon).", "Together these used 2.4 vCPU-hours."]}}